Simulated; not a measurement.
{"formula": "La2RuGe3", "space_group": "Fmmm", "property": "electric field gradients and quadrupole couplings", "method": {"name": "r²SCAN", "program": "dft", "known_error": "In our tests on 74 crystals, 83 quadrupole couplings of various elements lay typically 10% from the measured ones, and within 25% four times in five, though small ones can be far off."}, "notes": ["The gradients are for atoms at rest. Vzz is the tensor's principal value of largest size. A coupling is the size of eQVzz/h, for the isotope's tabulated quadrupole moment Q (Stone, IAEA, INDC(NDS)-0833, 2021). A site's number counts its element's sites in the structure's order."], "caution": "Some of these results are doubtful; see the notes after them.", "structure": {"cell": {"a": 8.688, "b": 8.605, "c": 14.791}, "sites": [["La", "8f", 0.25, 0.25, 0.25], ["La", "8g", 0.2416, 0, 0], ["Ru", "8i", 0, 0, 0.1662], ["Ge", "8i", 0, 0, 0.3301], ["Ge", "16m", 0, 0.2462, 0.0852]], "relaxed_in": "r²SCAN", "starting_structure": "a calculated one from the Alexandria database"}, "values": {"sites": {"La1": {"Vzz_1e21_V_per_m2": -5.05, "asymmetry": 0.92, "Vzz_axis": "along a", "isotope": "139La", "quadrupole_coupling_size_MHz": 25.1, "highest_NQR_line_MHz": 4.89}, "La2": {"Vzz_1e21_V_per_m2": 2.45, "asymmetry": 0.54, "Vzz_axis": "along b", "isotope": "139La", "quadrupole_coupling_size_MHz": 12.2, "highest_NQR_line_MHz": 2.53}, "Ru": {"Vzz_1e21_V_per_m2": 10.7, "asymmetry": 0.18, "isotope": "101Ru", "quadrupole_coupling_size_MHz": 119, "highest_NQR_line_MHz": 35.4}, "Ge1": {"Vzz_1e21_V_per_m2": 6.12, "asymmetry": 0.73, "isotope": "73Ge", "quadrupole_coupling_size_MHz": 29.0, "highest_NQR_line_MHz": 4.62}, "Ge2": {"Vzz_1e21_V_per_m2": 7.42, "asymmetry": 0.02, "isotope": "73Ge", "quadrupole_coupling_size_MHz": 35.2, "highest_NQR_line_MHz": 5.86}}}, "ground_state": {"method": "r²SCAN", "program": "dft", "energy_above_hull_meV_per_atom": 67, "magnetic_order": "none"}, "notes_on_the_results": {"notes": ["At Ru, Ge1 and Ge2, a coarser mesh of k-points may change the gradient by up to a quarter, or by 0.04 × 10²¹ V/m² where it is small.", "Where the asymmetry is near 1, Vzz's sign and axis say little."]}, "run_times": {"this_property": ["r²SCAN single point with electric field gradients, 2 runs (12 atoms): 12 s (360 k-points) and 24 s (720 k-points) on 16 vCPUs (AMD EPYC)."]}}